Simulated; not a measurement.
{"reaction": "[Hf(OH)₄(H₂O)₂] + C₅H₂F₆O₂ ⇌ [Hf(C₅HF₆O₂)(OH)₃(H₂O)] + 2 H₂O", "what": "Exchange of hydroxide, oxide or water for C₅H₂F₆O₂, to give Hf(IV) with 1 × hexafluoroacetylacetonate, at a net charge of 0", "ligand": {"name": "hexafluoroacetylacetonate", "as_a_neutral_molecule": "C₅H₂F₆O₂", "SMILES_without_its_movable_protons,_and_with_its_donors_numbered": "FC(F)(F)C(=[O:1])[CH-:3]C(C(F)(F)F)=[O:2]"}, "about": "An equilibrium in water at 25 °C and infinite dilution, of the sort that decides what wet etches, cleans and polishes dissolve and keep in solution. A complex here has one central atom, and is given in its lowest form found, with whatever number of bound waters that has. Ions and ligands are crossed to fill series, so many of these species would really precipitate, polymerise or react further, or form too slowly to be seen, and none of that is considered.", "series": ["Exchange of hydroxide, oxide or water for C₅H₂F₆O₂, to give M(IV) with 1 × hexafluoroacetylacetonate, at a net charge of 0", "Exchange of hydroxide, oxide or water for L, with a charge of 0, to give Hf(IV) with 1 × L, at a net charge of 0", "Exchange of hydroxide, oxide or water for C₅H₂F₆O₂, to give Hf(IV) with n × hexafluoroacetylacetonate, at a net charge of 0", "Exchange of hydroxide, oxide or water for C₅H₂F₆O₂, to give Hf(IV) with 1 × hexafluoroacetylacetonate, at a net charge of q"], "method": {"solvent": "There are two models of the water, both inside a continuum. The fuller one gives each solute 12 explicit outer waters, beyond any that are bound to its centre. The other has no outer waters. The continuum has no hydrogen bonds, and hydrates small or highly charged ions too weakly, so without outer waters a reaction that neutralises charge is often too favourable by many powers of ten.", "structures": "The learned potential OrbMol-v2, with a cheap continuum and corrections from DFT, searched the number of bound waters, the donors, the protons' places, the shape and the conformation. The lowest forms were then relaxed in B3LYP-D4 by PySCF, in C-PCM water with SMD's radii, with def2-SVP on H to F, def2-TZVP on heavier atoms (less the main groups' f functions), and diffuse functions on N, chalcogens and halogens. They were ranked by their free energy in ωB97M-V, the main method, less 8 kJ/mol for each bound water, which is our estimate of its gain from outer waters. The lowest was given outer waters, as were any close second and any likely form with one or two more bound waters, which may last only among outer ones. The lowest of those was then taken, by that method and the potential's vibrations, or by DFT's own where those were in doubt. It's used in every method. The model with no outer waters uses the form from which that cluster was begun, which needn't be its own lowest. Except under its clusters, a species is described below as it is with no outer waters.", "outer_waters": "The learned potential searched about 250 arrangements of the outer waters on that form, and B3LYP-D4 relaxed the whole of the likeliest cluster in which the solute keeps its protons and ligands. Its vibrations are from one-sided differences of DFT's forces, less the potential's estimate of their anharmonic error. A solute X has the chemical potential of X(H₂O)₁₂, less that of (H₂O)₁₂ at a twelfth of the liquid's concentration. One minimum so stands for the liquid's many arrangements. Bound waters may come off as it relaxes, which leaves more than 12 outer ones, and those further ones are subtracted at water's own chemical potential. The solute's conformation isn't searched again among the waters, so it may keep an inner hydrogen bond that they would really open. A free ligand, or an ion with only water's ligands, usually has the mean of two or three independent searches. Any CCSD(T) value with outer waters is ωB97M-V's, plus what CCSD(T) changes in the reaction without them, in which each proton is for this counted as H₃O⁺ less H₂O. There is none if a species has another form among the waters.", "free_energies": "All methods share the terms for nuclear motion: a rigid rotor with B3LYP-D4's unscaled harmonic vibrations, from differences of its forces, with Grimme's free-rotor entropy for modes under about 100 cm⁻¹. Small imaginary wavenumbers, which waters' nearly free turns often give, count as real. The terms include the spin's multiplicity and the symmetry number, which for a complex and its clusters is that of its donors on the nearest ideal polyhedron, halved if it's chiral and its ligand isn't. A linear complex has the whole molecule's, if that is larger. Other forms, conformers and orbital degeneracy aren't counted. Solutes are at 1 mol/L, and water is the pure liquid.", "stand_ins": "So it searched again, with a closed-shell element standing in for the centre, for the outer waters of [Hf(OH)₄(H₂O)₂], and for the outer waters of [Hf(C₅HF₆O₂)(OH)₃(H₂O)]. DFT relaxed both results with the real element, and the second was taken if it was clearly lower or a new form.", "open_forms": "Where one of the free ligand's lowest forms was closed by a hydrogen bond from an acidic OH, its open conformers were searched too, and the lowest was also given outer waters, unless it lay far higher.", "energies": "Final energies are single points by PySCF, in the def2-TZVPD basis with density fitting, in SMD's continuum of water at 25 °C, with SMD18's radii for Br and I and at least 2 Å for each metal. Elements past Kr have def2's scalar-relativistic core potentials, and there is no other relativity, no spin–orbit coupling and no counterpoise correction. The second continuum is C-PCM, with 1.2 times the van der Waals radii (1.32 Å for H, and at least 2.4 Å for metals) and no surface tensions. The values in a vacuum are on the same structures. There most ions with two or more negative charges don't bind their last electrons, which only the basis holds in.", "water": "With outer waters, a water molecule's chemical potential is the step from (H₂O)₁₂ to (H₂O)₁₃, by the means of about 16 searches of each. Without them, it's that of one molecule in the continuum, at 55.34 mol/L.", "properties": "Charges, spins and Wiberg's bond orders are of ωB97M-V's orbitals in SMD, in intrinsic atomic orbitals that are built on the free atoms' Hartree–Fock orbitals. The frontier levels are that calculation's too, where the lowest empty one is often a diffuse state, and the dipole is about the centre of mass.", "tests": "Of 464 species that were searched again with twice the starts, 13 came out over 14 kJ/mol lower with outer waters, which is 2.5 powers of ten in a constant, and 13 as much higher. The largest fall was 25 kJ/mol. Of 925 searches of outer waters on ions that had several, 1 ended over 25 kJ/mol above their middle one, or the lower of two. Such a stray is left out, but wouldn't be noticed in a complex with a ligand, which nearly always has only one. In 189 reactions with no outer waters, ωB97M-V/def2-QZVPPD was 2.9 kJ/mol from the main method on average (4.2% of their free energies' mean size). In 189 reactions with no outer waters, ωB97M-V by Psi4 was 0.9 kJ/mol from the main method on average (1.3% of their free energies' mean size).", "runs": "The runs below include those on rival forms, whose warnings needn't apply to the forms that are used."}, "results": [{"model": "with 12 outer waters", "equation": "[Hf(OH)₄(H₂O)₂] + C₅H₂F₆O₂ ⇌ [Hf(C₅HF₆O₂)(OH)₃(H₂O)] + 2 H₂O", "known_error": "We found too few measured constants of this sort to check it. As a rough guide, this is the check of our binding constants. Against 553 binding constants that were measured, or follow from measured constants, ωB97M-V's values with 12 outer waters were 2.5 powers of ten off on average (50% of their mean size), with a mean error of +1.8.", "scatter": "Independent searches of one solute's outer waters scatter by about 6 kJ/mol, which here is a standard deviation of about 1.3 in the value.", "log₁₀ K of exchange": {"ωB97M-V": 9.8, "PBE0-D3(BJ)": 11.7, "r²SCAN-D4": 10.5}, "agreement": "The 3 methods agree in sign, and span 1.9, or 19% of ωB97M-V's value. They share the structures and the model of the water, whose errors aren't in that spread."}, {"model": "with no outer waters", "equation": "[Hf(OH)₄(H₂O)₂] + C₅H₂F₆O₂ ⇌ [Hf(C₅HF₆O₂)(OH)₃(H₂O)] + 2 H₂O", "known_error": "We found too few measured constants of this sort to check it. As a rough guide, this is the check of our binding constants. Against 553 binding constants that were measured, or follow from measured constants, ωB97M-V's values with no outer waters were 9.3 powers of ten off on average (185% of their mean size), with a mean error of +9.3.", "log₁₀ K of exchange": {"ωB97M-V": 10.6, "PBE0-D3(BJ)": 10.7, "r²SCAN-D4": 10.4, "LC-ωPBE-D3(BJ)": 10.8}, "agreement": "The 4 methods agree in sign, and span 0.4, or 4% of ωB97M-V's value. They share the structures and the model of the water, whose errors aren't in that spread.", "in_another_continuum": {"ωB97M-V in C-PCM": 10.4}}], "free_energy's_parts_kJ_per_mol": {"ωB97M-V energy in a vacuum": -92.3, "ωB97M-V SMD solvation": 42.1, "B3LYP-D4 nuclear motion, with spin and symmetry": -10.1, "total with no outer waters": -60.4, "ωB97M-V change to the model with outer waters": 4.3, "total with 12 outer waters": -56.1}, "species": [{"species": "[Hf(OH)₄(H₂O)₂]", "spin": "singlet", "coordination_number": 6, "shape": "distorted octahedral", "opposite_each_other": ["H₂O and OH", "H₂O and OH", "OH and OH"], "bonds_to_the_centre": [{"donor": "OH", "B3LYP-D4_lengths_Å": [2.021, 2.024, 2.038, 2.04], "ωB97M-V_bond_orders": [0.82, 0.81, 0.76, 0.76]}, {"donor": "H₂O", "B3LYP-D4_lengths_Å": [2.356, 2.368], "ωB97M-V_bond_orders": [0.29, 0.28]}], "ωB97M-V_charges_e": {"Hf": 1.69, "H₂O, on average": 0.17, "OH, on average": -0.51}, "most_positive_proton": {"on": "O", "ωB97M-V_charge_e": 0.435, "B3LYP-D4_bond_length_Å": 0.971}, "ωB97M-V_levels_eV": {"highest filled": -10.552, "lowest empty": 0.599}, "ωB97M-V_dipole_D": 15.72, "ωB97M-V_SMD_solvation_energy_kJ_per_mol": -217.2, "B3LYP-D4_zero_point_energy_kJ_per_mol": 253.5, "symmetry_number": 2, "searched": {"relaxations by the learned potential": 264, "constitutions ranked by DFT": 9, "forms that DFT began to relax": 6}, "other_forms": [{"form": "[Hf(OH)₄(H₂O)]", "spin": "singlet", "shape": "trigonal bipyramidal", "donors": {"OH": 4, "H₂O": 1}, "free_energy_above_it_with_no_outer_waters_kJ_per_mol": {"ωB97M-V": 10.7, "PBE0-D3(BJ)": 4.7, "r²SCAN-D4": 11.2, "LC-ωPBE-D3(BJ)": 7.1}}], "its_clusters_with_outer_waters": [{"hydrogen_bonds_given_to_the_outer_waters": 7, "hydrogen_bonds_taken_from_them": 5, "ωB97M-V_charge_on_them_e": 0.03, "B3LYP-D4_bonds_to_the_centre_Å": {"OH": [1.998, 2.036, 2.067, 2.097], "H₂O": [2.283, 2.369]}, "ωB97M-V_chemical_potential_less_that_with_no_outer_waters_kJ_per_mol": -18.2}, {"hydrogen_bonds_given_to_the_outer_waters": 8, "hydrogen_bonds_taken_from_them": 5, "ωB97M-V_charge_on_them_e": 0.0, "B3LYP-D4_bonds_to_the_centre_Å": {"OH": [2.013, 2.021, 2.071, 2.114], "H₂O": [2.293, 2.334]}, "ωB97M-V_chemical_potential_less_that_with_no_outer_waters_kJ_per_mol": -17.4}, {"hydrogen_bonds_given_to_the_outer_waters": 6, "hydrogen_bonds_taken_from_them": 4, "ωB97M-V_charge_on_them_e": 0.13, "B3LYP-D4_bonds_to_the_centre_Å": {"OH": [2.0, 2.057, 2.061, 2.087], "H₂O": [2.28, 2.326]}, "ωB97M-V_chemical_potential_less_that_with_no_outer_waters_kJ_per_mol": -18.5}]}, {"species": "C₅H₂F₆O₂", "spin": "singlet", "the_ligands'_movable_protons_are_on": {"carbonyl O": 1}, "conformation": "closed by a hydrogen bond from an acidic OH to another of its oxygens", "most_positive_proton": {"on": "O", "ωB97M-V_charge_e": 0.419, "B3LYP-D4_bond_length_Å": 0.996}, "ωB97M-V_most_negative_donor's_charge_e": -0.49, "ωB97M-V_levels_eV": {"highest filled": -10.153, "lowest empty": -0.49}, "ωB97M-V_dipole_D": 1.08, "ωB97M-V_SMD_solvation_energy_kJ_per_mol": -0.7, "B3LYP-D4_zero_point_energy_kJ_per_mol": 199.4, "symmetry_number": 1, "searched": {"relaxations by the learned potential": 352, "constitutions ranked by DFT": 4, "forms that DFT began to relax": 9}, "other_forms": [{"form": "C₅H₂F₆O₂", "spin": "singlet", "the_ligands'_movable_protons_are_on": {"C": 1}, "free_energy_above_it_with_no_outer_waters_kJ_per_mol": {"ωB97M-V": 6.2, "PBE0-D3(BJ)": 18.6, "r²SCAN-D4": 24.6, "LC-ωPBE-D3(BJ)": 0.3}}], "forms_compared_with_outer_waters": {"about": "Each is from its own search, and as DFT left it. Their free energies are by ωB97M-V and the learned potential's vibrations, and are unsure by about 10 kJ/mol. ", "forms": [{"form": "C₅H₂F₆O₂", "spin": "singlet", "the_ligands'_movable_protons_are_on": {"carbonyl O": 1}, "conformation": "closed by a hydrogen bond from an acidic OH to another of its oxygens", "free_energy_kJ_per_mol": 0}, {"form": "C₅H₂F₆O₂", "spin": "singlet", "the_ligands'_movable_protons_are_on": {"C": 1}, "free_energy_kJ_per_mol": 5}]}, "its_clusters_with_outer_waters": [{"hydrogen_bonds_given_to_the_outer_waters": 0, "hydrogen_bonds_taken_from_them": 2, "ωB97M-V_charge_on_them_e": -0.06, "ωB97M-V_chemical_potential_less_that_with_no_outer_waters_kJ_per_mol": 34.6}, {"hydrogen_bonds_given_to_the_outer_waters": 0, "hydrogen_bonds_taken_from_them": 1, "ωB97M-V_charge_on_them_e": -0.03, "ωB97M-V_chemical_potential_less_that_with_no_outer_waters_kJ_per_mol": 24.2}, {"hydrogen_bonds_given_to_the_outer_waters": 0, "hydrogen_bonds_taken_from_them": 2, "ωB97M-V_charge_on_them_e": -0.04, "ωB97M-V_chemical_potential_less_that_with_no_outer_waters_kJ_per_mol": 29.5}]}, {"species": "[Hf(C₅HF₆O₂)(OH)₃(H₂O)]", "spin": "singlet", "coordination_number": 6, "shape": "distorted octahedral", "opposite_each_other": ["H₂O and OH", "OH and carbonyl O of C₅HF₆O₂", "OH and carbonyl O of C₅HF₆O₂"], "bonds_to_the_centre": [{"donor": "carbonyl O of C₅HF₆O₂", "B3LYP-D4_lengths_Å": [2.218, 2.254], "ωB97M-V_bond_orders": [0.39, 0.35]}, {"donor": "OH", "B3LYP-D4_lengths_Å": [1.993, 1.996, 2.003], "ωB97M-V_bond_orders": [0.88, 0.86, 0.85]}, {"donor": "H₂O", "B3LYP-D4_lengths_Å": [2.336], "ωB97M-V_bond_orders": [0.29]}], "ωB97M-V_charges_e": {"Hf": 1.72, "C₅HF₆O₂": -0.52, "H₂O": 0.18, "OH, on average": -0.46}, "most_positive_proton": {"on": "O", "ωB97M-V_charge_e": 0.442, "B3LYP-D4_bond_length_Å": 0.971}, "ωB97M-V_levels_eV": {"highest filled": -9.803, "lowest empty": -0.624}, "ωB97M-V_dipole_D": 8.29, "ωB97M-V_SMD_solvation_energy_kJ_per_mol": -114.1, "B3LYP-D4_zero_point_energy_kJ_per_mol": 328.2, "symmetry_number": 1, "searched": {"relaxations by the learned potential": 220, "constitutions ranked by DFT": 20, "forms that DFT began to relax": 9}, "other_forms": [{"form": "[Hf(C₅HF₆O₂)(OH)₃(H₂O)₂]", "spin": "singlet", "shape": "capped octahedral", "donors": {"carbonyl O of C₅HF₆O₂": 2, "H₂O": 2, "OH": 3}, "free_energy_above_it_with_no_outer_waters_kJ_per_mol": {"ωB97M-V": 15.6, "PBE0-D3(BJ)": 22.1, "r²SCAN-D4": 13.3, "LC-ωPBE-D3(BJ)": 22.5}}], "B3LYP-D4_harmonic_wavenumbers_cm⁻¹": "17 32 38 44 68 74 93 94 98 109 115 118 137 150 162 169 181 191 201 212 248 253 273 276 301 318 326 341 361 380 391 467 484 512 527 543 553 555 580 594 608 662 741 747 780 819 836 969 1103 1105 1107 1146 1171 1180 1248 1371 1481 1574 1589 1688 3266 3745 3822 3840 3841 3848", "B3LYP-D4_atoms_Å": "Hf 0.000 0.000 0.000; F -0.441 -4.516 -1.914; C 0.778 -4.305 -1.384; F 1.603 -3.974 -2.393; F 1.206 -5.465 -0.868; C 0.714 -3.159 -0.350; O 0.345 -2.063 -0.840; C 1.052 -3.422 0.985; C 1.018 -2.394 1.929; C 1.413 -2.693 3.391; F 2.489 -1.963 3.738; F 1.706 -3.982 3.609; F 0.410 -2.353 4.220; O 0.696 -1.190 1.737; H 1.352 -4.422 1.283; O -1.938 -1.092 0.713; O -0.527 1.566 1.133; O -0.995 0.388 -1.686; O 1.853 0.589 -0.440; H -1.982 -1.394 1.635; H -2.790 -0.665 0.527; H -1.333 1.641 1.662; H -1.148 -0.220 -2.423; H 2.275 0.731 -1.297", "forms_compared_with_outer_waters": {"about": "Each is from its own search, and as DFT left it. Their free energies are by ωB97M-V and the learned potential's vibrations, and are unsure by about 10 kJ/mol. ", "forms": [{"form": "[Hf(C₅HF₆O₂)(OH)₃(H₂O)]", "spin": "singlet", "shape": "octahedral", "donors": {"carbonyl O of C₅HF₆O₂": 2, "H₂O": 1, "OH": 3}, "free_energy_kJ_per_mol": 0}, {"form": "[Hf(C₅HF₆O₂)(OH)₃(H₂O)₂]", "spin": "singlet", "shape": "capped octahedral", "donors": {"carbonyl O of C₅HF₆O₂": 2, "H₂O": 2, "OH": 3}, "free_energy_kJ_per_mol": 9}]}, "its_clusters_with_outer_waters": [{"hydrogen_bonds_given_to_the_outer_waters": 5, "hydrogen_bonds_taken_from_them": 4, "ωB97M-V_charge_on_them_e": 0.1, "B3LYP-D4_bonds_to_the_centre_Å": {"carbonyl O of C₅HF₆O₂": [2.232, 2.284], "OH": [2.001, 2.014, 2.017], "H₂O": [2.226]}, "ωB97M-V_chemical_potential_less_that_with_no_outer_waters_kJ_per_mol": -2.4}], "the_first_cluster's_B3LYP-D4_atoms_Å": "Hf 0.000 0.000 0.000; F 0.182 -4.921 -0.061; C 1.391 -4.345 -0.211; F 1.655 -4.300 -1.528; F 2.298 -5.147 0.362; C 1.369 -2.920 0.382; O 0.563 -2.150 -0.199; C 2.194 -2.621 1.471; C 2.163 -1.353 2.060; C 3.090 -1.071 3.263; F 3.895 -0.028 2.989; F 3.866 -2.112 3.591; F 2.364 -0.745 4.348; O 1.450 -0.370 1.726; H 2.855 -3.384 1.870; O -1.468 -0.987 1.352; O -0.443 1.799 0.790; O -1.299 -0.027 -1.522; O 1.659 0.443 -1.059; H -1.278 -1.803 1.903; H -2.160 -0.457 1.831; H -0.095 2.044 1.675; H -1.087 0.087 -2.476; H 1.636 0.888 -1.939; O 3.598 -1.320 -1.637; H 2.891 -0.684 -1.333; H 4.400 -1.052 -1.165; O -0.610 -1.768 5.246; H -0.925 -0.845 5.084; H -1.166 -2.102 5.966; O -3.242 0.554 2.647; H -4.146 0.236 2.791; H -3.304 1.324 2.011; O -1.429 0.795 4.661; H -2.156 0.752 3.990; H -1.792 1.291 5.410; O -0.965 -3.073 2.890; H -0.856 -2.654 3.784; H -1.740 -3.649 2.970; O -3.078 2.205 -4.053; H -3.414 1.877 -3.183; H -3.795 2.038 -4.683; O -0.906 0.563 -4.211; H -1.041 -0.129 -4.875; H -1.697 1.158 -4.272; O -3.676 1.207 -1.550; H -4.396 0.559 -1.509; H -2.832 0.675 -1.493; O 3.561 -0.491 -4.256; H 3.629 -0.856 -3.338; H 3.226 -1.223 -4.794; O -3.059 2.517 0.846; H -2.083 2.334 0.794; H -3.405 2.125 0.012; O 1.668 1.470 -3.635; H 0.779 1.170 -3.928; H 2.297 0.787 -3.962; O 0.694 2.019 3.352; H 1.184 1.257 2.996; H -0.043 1.611 3.863"}], "run_times": ["a search by a learned potential (OrbMol-v2, with a cheap continuum), with single points by B3LYP-D4 in C-PCM water in PySCF, 3 runs (3 to 18 atoms): 18 to 164 s each on 8 vCPUs (AMD EPYC).", "relaxation of the likeliest forms by B3LYP-D4 in C-PCM water, in PySCF, 3 runs (15 to 18 atoms): 235 to 314 s each on 8 vCPUs (AMD EPYC).", "a search by a learned potential (OrbMol-v2, with a cheap continuum), with single points and forces by B3LYP-D4 in C-PCM water in PySCF, 2 runs (15 to 21 atoms): 154 to 214 s each on 8 vCPUs (AMD EPYC).", "relaxation of the likeliest forms by B3LYP-D4 in C-PCM water, in PySCF (3 atoms): 17 s on 4 vCPUs (AMD EPYC).", "vibrations by B3LYP-D4 in C-PCM water, in PySCF, 2 runs (3 to 12 atoms): 5 to 464 s each on 4 vCPUs (AMD EPYC).", "def2-TZVPD single points in PySCF, in four functionals in SMD water, and in ωB97M-V also in C-PCM and a vacuum, 10 runs (3 to 15 atoms): 11 to 678 s each on 4 vCPUs (AMD EPYC, Intel Xeon).", "vibrations by B3LYP-D4 in C-PCM water, in PySCF, 5 runs (15 to 27 atoms): 211 to 1,865 s each on 16 vCPUs (AMD EPYC).", "a search for forms with more bound waters by a learned potential (OrbMol-v2, with a cheap continuum), with single points by B3LYP-D4 in C-PCM water in PySCF, 2 runs (21 to 30 atoms): 96 s each on 8 vCPUs (AMD EPYC, Intel Xeon).", "a search of outer waters by a learned potential (OrbMol-v2, with a cheap continuum), 11 runs (51 to 63 atoms): 488 to 1,275 s each on 32 vCPUs (AMD EPYC, Intel Xeon).", "relaxation with outer waters by B3LYP-D4 in C-PCM water, in PySCF, 12 runs (51 atoms): 515 to 2,836 s each on 16 vCPUs (AMD EPYC, Intel Xeon).", "a search of outer waters by a learned potential (OrbMol-v2, with a cheap continuum), with a closed-shell stand-in for the centre, 5 runs (51 to 63 atoms): 645 to 1,961 s each on 32 vCPUs (AMD EPYC, Intel Xeon).", "vibrations with outer waters by B3LYP-D4 in C-PCM water, in PySCF, 16 runs (51 to 60 atoms): 1,307 to 5,909 s each on 32 vCPUs (AMD EPYC, Intel Xeon).", "def2-TZVPD single points in PySCF, in three functionals in SMD water, 3 runs (51 atoms): 943 to 1,152 s each on 16 vCPUs (AMD EPYC, Intel Xeon).", "def2-TZVPD single points in PySCF, in three functionals in SMD water, 7 runs (51 to 60 atoms): 689 to 2,052 s each on 32 vCPUs (AMD EPYC, Intel Xeon).", "a search by a learned potential (OrbMol-v2, with a cheap continuum), with single points and forces by B3LYP-D4 in C-PCM water in PySCF (33 atoms): 849 s on 16 vCPUs (AMD EPYC).", "relaxation of the likeliest forms by B3LYP-D4 in C-PCM water, in PySCF (30 atoms): 1,463 s on 16 vCPUs (AMD EPYC).", "def2-TZVPD single points in PySCF, in four functionals in SMD water, and in ωB97M-V also in C-PCM and a vacuum, 3 runs (24 to 27 atoms): 1,442 to 1,975 s each on 8 vCPUs (AMD EPYC, Intel Xeon).", "def2-TZVPD single points in PySCF, in four functionals in SMD water, and in ωB97M-V also in C-PCM and a vacuum (30 atoms): 844 s on 16 vCPUs (AMD EPYC).", "relaxation with outer waters by B3LYP-D4 in C-PCM water, in PySCF, 4 runs (60 to 63 atoms): 1,689 to 2,893 s each on 32 vCPUs (AMD EPYC, Intel Xeon).", "def2-TZVPD single points in PySCF, in three functionals in SMD water (63 atoms): 1,531 s on 60 vCPUs (Intel Xeon)."]}